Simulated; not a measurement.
{"formula": "Sc3Ni7Al2", "space_group": "R-3m", "property": "optical response and colour of a metal", "method": {"name": "r²SCAN", "program": "dft", "known_error": "In our tests on 21 metals, its reflectance near 633 nm missed the measured one by 4 percentage points in the median, but by 19 to 28 in copper, TiN and AuAl₂, and in an earlier test by 38 in VN."}, "notes": ["The spectrum is that of independent particles, without local fields or spin–orbit coupling. The free electrons' damping isn't calculated, but taken as 0.1 eV. The transitions between bands are smeared by 0.1 eV, and their lifetimes, which would smooth peaks and dips, are left out.", "A reflectance is a flat surface's at normal incidence, and the colour is that of its mirror reflection in daylight. They and ε are means over polarisations. The film is free-standing and has that mean ε, and the sunlight is AM1.5G. The sphere is far smaller than the wavelength, and a value for a range is a mean over photon energy.", "The lowest plasmon is taken as the first energy at which ε₁ rises through zero with an ε₂ under 2, or under 5 if that zero is sharp. The strongest peak of energy loss can lie far higher. Over 8 eV ε₁ often grazes zero, so the plasmon can be many eV wide, and another zero could have counted. Its energy hasn't been tested against measurement."], "structure": {"cell": {"a": 4.955, "c": 22.979}, "sites": [["Sc", "3a", 0, 0, 0], ["Sc", "6c", 0, 0, 0.1397], ["Ni", "3b", 0, 0, 0.5], ["Ni", "18h", 0.1657, 0.8343, 0.2494], ["Al", "6c", 0, 0, 0.3337]], "relaxed_in": "r²SCAN", "starting_structure": "a calculated one from the Alexandria database"}, "values": {"unscreened_plasma_energy_of_free_electrons_eV": 3.57, "least_unscreened_plasma_energy_over_polarisations_eV": 2.7, "polarisation_of_plasmon_and_onset": "along c", "lowest_plasmon_eV": 12.75, "interband_onset_eV": null, "reflectance_percent": {"450 nm": 52, "550 nm": 55, "633 nm": 62, "650 nm": 64}, "permittivity_at_633_nm": {"ε1": -8.0, "ε2": 16}, "interband_ε2": {"0.5 eV": 91, "0.75 eV": 57, "1 eV": 43, "1.25 eV": 34, "1.5 eV": 34, "2 eV": 15, "3 eV": 11, "5 eV": 6.5}, "plasmonic_quality_−ε1/ε2_at_633_nm": 0.51, "colour_CIELAB": {"L*": 80, "a*": 2, "b*": 4, "C*": 5}, "sunlight_absorbed_by_an_opaque_piece_percent": 37, "daylight_through_a_10_nm_film_percent": 28, "width_of_hyperbolic_range_eV": 0.0, "absorption_of_a_small_sphere_in_water_um2_per_um3": {"400 to 700 nm": 19, "700 to 1350 nm": 3.9}, "mean_interband_ε2_from_800_to_2500_nm": 48}, "ground_state": {"method": "r²SCAN", "program": "dft", "energy_above_hull_meV_per_atom": 33, "magnetic_order": "none"}, "notes_on_the_results": {"notes": ["The free electrons' plasma energy is 3.57 eV (2.7 across c and 4.9 along c). The plasmon is given for light polarised along c, where the crystal conducts best. With the transitions between bands, the lowest plasmon lies at 12.75 eV, where that polarisation's ε₁ rises through zero and ε₂, with the free electrons' part, is 1.1.", "For light polarised along c, the ε₂ of the transitions between bands is already over 1 at 0.3 eV, the lowest energy that is looked at, so no onset is given. A clear window, in which it stays under 1 just above the plasmon, is looked for only where the plasmon lies under 5 eV.", "The absorption of a small sphere of it in water has no strong, clear peak between 0.5 and 5 eV, but rises to 80 μm² per μm³ by 5 eV. The sphere's plasmon needs ε₁ near −3.5 and a small ε₂.", "From 1.17 eV to 1.37 eV, ε₁ is negative for one polarisation and positive for another, and that is the widest of several such stretches. But to count as hyperbolic it has to be larger in size than ε₂ in both, and no such range is 0.05 eV wide. Within that stretch it comes nearest at 1.27 eV, where ε is 1.3 + 38i across c and −24 + 29i along c."]}, "run_times": {"this_property": ["r²SCAN single point with independent-particle optics (12 atoms, 392 k-points, 186 bands, k·p interpolation between the k-points): 2.3 min on 4 vCPUs (AMD EPYC)."]}}